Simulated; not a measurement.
{"formula": "CuN3", "space_group": "I4_1/amd", "property": "Seebeck coefficient against doping and temperature", "of": {"carriers": "holes"}, "method": {"name": "Boltzmann equation at a constant relaxation time, on r²SCAN's bands with spin–orbit coupling and without rVV10", "program": "The DFT code and BoltzTraP2 26.3.1"}, "notes": ["BoltzTraP2 interpolated the bands from 148 k-points that symmetry leaves distinct, and misses further points near the edges by about 1 meV.", "Each mass is that of one parabolic band with as many holes and the same conductivity or Seebeck coefficient. Those are of the holes alone, and count the undoped crystal's own among them.", "The values without an axis are for grains of all orientations side by side.", "While one sign of carrier conducts, the coefficient depends on how the relaxation time changes with energy, and not on its length. The second set of values has scattering in proportion to the density of states, which in doped crystals missed measurements by more, nearly always falling short, and sometimes had the wrong sign.", "Doping only moves the Fermi level in the static crystal's bands, which is crude at 10²¹ per cm³. Phonon drag and polarons are left out, and whether the crystal can be so doped or so heated isn't calculated.", "The remaining notes are on the crystal's structure and ground state.", "r²SCAN makes azides too stable beside N₂. So an azide can seem stable though the real one would release energy by giving off N₂."], "caution": "Some of these results are doubtful; see the notes after them.", "structure": {"origin_choice": 2, "cell": {"a": 7.915, "c": 5.811}, "sites": [["Cu", "8c", 0, 0, 0], ["N", "8d", 0, 0, 0.5], ["N", "16h", 0, 0.0653, 0.6824]], "relaxed_in": "r²SCAN+rVV10", "starting_structure": "a calculated one from the Materials Project"}, "values": {"net_doping_per_cm3": [1e+18, 1e+19, 1e+20, 1e+21], "seebeck_coefficient_microvolt_per_K": {"300 K": [532, 335, 156, 55], "600 K": [641, 443, 254, 116], "900 K": [623, 522, 330, 168]}, "seebeck_coefficient_with_scattering_by_density_of_states_microvolt_per_K": {"300 K": [468, 274, 102, 3], "600 K": [563, 365, 175, 27], "900 K": [484, 426, 233, 64]}, "seebeck_coefficient_by_axis_microvolt_per_K": {"a": {"300 K": [531, 335, 155, 49], "600 K": [634, 436, 246, 100], "900 K": [626, 508, 315, 150]}, "c": {"300 K": [532, 336, 157, 60], "600 K": [647, 449, 260, 128], "900 K": [620, 533, 341, 181]}}, "conductivity_over_relaxation_time_1e18_per_ohm_m_s": {"300 K": [0.032, 0.32, 3.0, 21], "600 K": [0.026, 0.26, 2.5, 19], "900 K": [0.023, 0.21, 2.0, 17]}, "conductivity_over_relaxation_time_by_axis_1e18_per_ohm_m_s": {"a": {"300 K": [0.023, 0.23, 2.1, 14], "600 K": [0.018, 0.18, 1.7, 12], "900 K": [0.015, 0.14, 1.3, 10]}, "c": {"300 K": [0.05, 0.5, 4.7, 34], "600 K": [0.042, 0.42, 4.0, 32], "900 K": [0.039, 0.34, 3.4, 29]}}, "undoped_seebeck_coefficient_microvolt_per_K": {"600 K": -51, "900 K": -24}, "undoped_seebeck_coefficient_with_scattering_by_density_of_states_microvolt_per_K": {"600 K": -450, "900 K": -195}, "undoped_seebeck_coefficient_by_axis_microvolt_per_K": {"a": {"600 K": 77, "900 K": 61}, "c": {"600 K": -145, "900 K": -81}}, "undoped_conductivity_over_relaxation_time_1e18_per_ohm_m_s": {"600 K": 0.00015, "900 K": 0.011}, "undoped_conductivity_over_relaxation_time_by_axis_1e18_per_ohm_m_s": {"a": {"600 K": 9.2e-05, "900 K": 0.0064}, "c": {"600 K": 0.00026, "900 K": 0.019}}, "undoped_carriers_of_each_sign_per_cm3": {"600 K": 2700000000000000.0, "900 K": 2.5e+17}, "fermi_level_below_the_valence_band_top_eV": {"300 K": [-0.09, -0.03, 0.04, 0.2], "600 K": [-0.25, -0.13, -0.01, 0.18], "900 K": [-0.44, -0.27, -0.08, 0.13]}, "conductivity_mass_in_electron_masses": {"300 K": [0.88, 0.88, 0.94, 1.4], "600 K": [1.1, 1.1, 1.1, 1.5], "900 K": [1.4, 1.4, 1.4, 1.7]}, "seebeck_mass_in_electron_masses": {"300 K": [1.3, 1.4, 1.4, 1.9], "600 K": [1.6, 1.6, 1.6, 2.2], "900 K": [1.9, 1.9, 2.0, 2.4]}, "highest_power_factor_over_relaxation_time_1e10_W_per_m_K2_s": {"300 K": 7.4, "600 K": 26, "900 K": 47}, "doping_at_that_power_factor_per_cm3": {"300 K": 1e+20, "600 K": 1e+21, "900 K": 1e+21}, "seebeck_coefficient_at_that_power_factor_microvolt_per_K": {"300 K": 136, "600 K": 116, "900 K": 168}, "gap_of_these_bands_eV": 1.09}, "ground_state": {"method": "r²SCAN+rVV10", "program": "dft", "energy_above_hull_meV_per_atom": 598, "magnetic_order": "none"}, "notes_on_the_results": {"notes": ["The undoped crystal's own electrons and holes change the coefficient by 10 μV/K or more up to 10¹⁸ per cm³ at 900 K, and the second set's often at heavier doping and lower temperature too. Those values hang on the gap, and on giving electrons and holes the same relaxation time. r²SCAN usually makes a gap too narrow. HSE06 gives these bands a gap of 2.03 eV.", "The bands have a gap of 1.09 eV, against a gap of 1.10 eV without spin–orbit coupling.", "Within 0.3 eV of their top, the valence bands have maxima at Γ (one valley, shared by 2 bands).", "The undoped values hang on the gap, and the coefficient above all on the assumption that electrons and holes have the same relaxation time. At 600 K they hold only for a perfect crystal, since a real one's defects can outnumber so few carriers. At 600 K the coefficient can be tens of μV/K off, since the sums count no state over 18 kT from the Fermi level. At 300 K the gap is too wide for the sums to give them.", "The highest power factor is sought among the dopings of 10¹⁷ to 10²¹ per cm³ that give the coefficient the carriers' own sign, and leave the Fermi level within 0.5 eV of the gap. At 600 and 900 K it is still rising at one of those limits.", "The remaining notes are on the crystal's structure and ground state.", "The crystal's relaxation began in space group I4_1/a with 16 atoms in the primitive cell, and ended within 0.03 Å of the higher symmetry of space group I4_1/amd.", "The crystal's strongest bonds, judged by their lengths, formed chains before its relaxation, and now form a three-dimensional network.", "At its size, the gap in r²SCAN+rVV10 is typically 20 to 40% too narrow, by our tests, and can be under half the real one."], "on_the_method": {"known_error": "In our only tests with gaps over 1 eV in r²SCAN, on three oxides and TiCoSb, whose gaps reach 2.2 eV, it fell short of all 14 measured coefficients, typically by a third."}}, "run_times": {"this_property": ["r²SCAN single point, 2 runs (16 atoms): 5 s (45 k-points) and 14 s (256 k-points) on 4 vCPUs (Intel Xeon).", "r²SCAN single point with band energies, 2 runs (16 atoms, 45 k-points): 4 s (bands at 3 k-points) and 13 s (bands at 60 k-points) on 4 vCPUs (AMD EPYC 9R45).", "r²SCAN+SOC single point with band energies, 3 runs (16 atoms, 45 k-points): from 10 s (bands at 25 k-points) to 22 s (bands at 123 k-points) on 16 vCPUs (AMD EPYC), summing to 43 s.", "BoltzTraP2, band interpolation and Boltzmann transport (16 atoms, 12 bands, 148 irreducible k-points): 5 s on 4 vCPUs (Intel Xeon).", "BoltzTraP2, band interpolation and search for valleys (16 atoms, 12 bands, 148 irreducible k-points): 2 s on 4 vCPUs (Intel Xeon).", "Together these used 14 vCPU-minutes."]}}